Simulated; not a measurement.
{"material": "Pm-3m Fe₄N(110) on P2₁/c Pt₅Se₄(001)", "family": "joints between two conductors", "design": {"substrate": "Pt5Se4", "film": "Fe4N", "fit": 1}, "method": "One abrupt interface between two stoichiometric slabs in vacuum, at 0 K, with the film strained to the substrate. Indices are on the axes of each space group's standard setting. Each crystal was relaxed beforehand in r²SCAN+rVV10 in VASP. The learned potential PET-MAD ranked its faces and endings, and with D3 chose the arrangement, and but for magnetic metals and some other magnets set the film's thinning and inner displacements and each slab's far face, which DFT holds as they are. r²SCAN+rVV10 in our DFT code (PAW, 480 eV, dipole correction) relaxed up to 6 Å on each side of the interface, and the same atoms of each slab alone, for up to three pairs of endings. The values are those of the pair with the highest work of separation less the cost of its two cuts, which is the potential's less what the bare slabs gain in DFT.", "check_against_measurements": {"summary": "The works were compared with published values for 30 pairs. The 6 pairs of solid elements, whose values rest on estimated surface energies, were 0.27 J/m² off (root mean square), but the 24 of a metal on a carbide, nitride or boride, mostly measured as liquid drops and then raised by 28% (the median by which the solid metals' calculated surface energies exceed their liquids' measured surface tensions), were 1.3 J/m² too high on average, and their differences hardly beat predicting none (1.15 against 1.26 J/m²). The work functions of 41 faces, nearly all of elements, were 0.31 eV off, and 0.11 eV too low on average. Works between other compounds, and the distance, are unchecked. About a fifth of the library was added after this comparison: most of its magnets, ordered alloys and semimetals, every crystal of over 24 atoms, and those with Pr, Nd or a noble gas.", "properties": {"work of separation": {"bar": "missed, with an error in a change of 1.18 J/m², against a bar of 0.45 and 1.44 for predicting no change", "least_change_taken_as_resolved": "1.45 J/m²"}, "contact potential": {"bar": "missed, with an error in a change of 0.41 eV, against a bar of 0.30 and 0.82 for predicting no change", "least_change_taken_as_resolved": "0.45 eV"}}}, "warnings": ["r²SCAN often makes a magnetic metal's moments too large, as it may Fe₄N's.", "Nothing tests whether the two crystals would react, or whether this interface could be grown. Other faces, endings or oxygen contents can give very different values."], "substrate": {"formula": "Pt5Se4", "space_group": "P2_1/c", "lattice_lengths_A": [6.603, 4.636, 11.174], "face": "(001)", "cells_in_the_ending": 1, "outer_planes_before_relaxing": "Pt, Se₂ at 0.3 Å, Pt₃ at 1.9 Å", "bare_work_function_eV": 5.35}, "film": {"formula": "Fe4N", "space_group": "Pm-3m", "lattice_lengths_A": [3.789, 3.789, 3.789], "face": "(110)", "cells_in_the_ending": 1, "outer_planes_before_relaxing": "Fe₂, Fe₂N at 1.3 Å, Fe₂ at 2.7 Å", "note": "The lattice lengths are the unstrained crystal's, and the bare levels the strained film's.", "bare_work_function_eV": 4.03}, "fit": "3 cells of Fe₄N(110) on 2 of Pt₅Se₄(001), with [1-11] along [100], in 61.2 Å² and 129 atoms; the film is strained by +0.6% and −0.1% in the plane and −0.3% along its normal", "values": {"work_of_separation_J_per_m2": 2.56, "shortest_distance_across_A": 2.47, "contact_potential_eV": -1.32}, "standard_errors": {}, "definitions": {"work_of_separation_J_per_m2": "The energy to part the interface into two relaxed slabs, with the film still strained.", "shortest_distance_across_A": "The shortest distance between an atom of the substrate and one of the film.", "contact_potential_eV": "The film's work function less the substrate's, on the bare faces that join."}, "search": ["the learned potential PET-MAD, with D3's dispersion, relaxed 64 placings of 3 pairs of endings, and has a work of separation of 4.24 J/m² for this one", "Pt₅Se₄ ends, before relaxing and in one cell of its face, in Pt, Se₂ at 0.3 Å, Pt₃ at 1.9 Å", "Fe₄N ends, before relaxing and in one cell of its face, in Fe₂, Fe₂N at 1.3 Å, Fe₂ at 2.7 Å", "the potential has no spin, and was given Cr in place of Fe", "in the search, magnetic Fe₄N kept its bulk's structure throughout"], "other_endings": ["in the same DFT with Fe₄N ending in Fe, Fe₂N at 1.3 Å, Fe₂ at 2.7 Å, which ranks 0.48 J/m² behind: contact potential −1.60 eV and work of separation 2.37 J/m² (its joined cell's furthest atom, of Fe, moved 0.43 Å)", "in the same DFT with Fe₄N ending in Fe₂N, Fe₂ at 1.3 Å, Fe₂N at 2.7 Å, which ranks 0.73 J/m² behind: contact potential −1.34 eV and work of separation 1.84 J/m² (its joined cell's furthest atom, of Fe, moved 0.29 Å)"], "bonding": "shortest distance across 2.47 Å (Fe–Se, the film's atom first); contacts within 1.17 times their covalent radii and 0.7 Å of both atoms' shortest: Fe–Se 24.5 per nm² at 2.47–2.95 Å, Fe–Pt 16.3 per nm² at 2.67–2.98 Å", "magnetism": ["bulk Fe₄N is ferromagnetic, with 2.7 to 3.1 µB on Fe and 10.9 µB for each formula unit, which came lowest from 6 collinear starts in VASP's r²SCAN before it was relaxed, by 132 meV for each magnetic atom; longer and non-collinear orders weren't tried, and the real crystal's may differ", "in our DFT code's spheres, which differ from VASP's, its magnetic atoms nearest the interface have 2.6 to 2.8 µB on Fe, against 2.8 µB on Fe at the bare face; inside the slab they have 2.5 to 3.1 µB on Fe", "with spins started as in the bulk, the joined cell has 168.0 µB, and its parts 169.3"], "moments_of_the_structures_atoms_bohr_magnetons": [0.0, 0.0, 0.0, 0.0, 0.0, 0.0, 0.0, 0.0, 0.0, 0.0, 0.01, -0.0, 0.0, -0.0, 0.0, 0.01, -0.01, -0.0, -0.01, -0.01, 0.02, 0.03, -0.02, 0.01, 0.06, 0.04, 0.09, 0.0, 0.0, 0.0, 0.0, 0.0, 0.0, 0.0, 0.0, 0.0, 0.0, 0.0, -0.0, 0.0, 0.0, -0.0, 0.01, 0.0, 0.0, -0.01, 0.0, 0.01, 0.01, -0.0, -0.04, 0.03, 0.06, 0.13, 3.25, 2.6, 0.07, 2.54, 2.54, 3.11, 2.55, 0.09, 2.52, 2.52, 3.12, 2.51, 0.07, 2.48, 2.5, 3.1, 2.52, 0.08, 2.43, 2.43, 3.02, 2.5, 0.06, 2.84, 2.81, 3.25, 2.6, 0.07, 2.54, 2.54, 3.11, 2.55, 0.09, 2.52, 2.53, 3.12, 2.51, 0.08, 2.51, 2.51, 3.11, 2.51, 0.07, 2.6, 2.52, 3.02, 2.56, 0.07, 2.64, 2.82, 3.25, 2.6, 0.07, 2.54, 2.54, 3.11, 2.55, 0.09, 2.53, 2.52, 3.12, 2.52, 0.08, 2.51, 2.52, 3.11, 2.49, 0.07, 2.47, 2.58, 3.07, 2.56, 0.07, 2.78, 2.72], "structure": {"cell_A": [[0.0, 6.603, 0.0], [-9.273, 0.0, 0.0], [0.0, 0.0, 40.96]], "symbols": "Pt Se Se Pt Pt Pt Se Se Pt Pt Se Se Pt Pt Pt Se Se Pt Pt Se Se Pt Pt Pt Se Se Pt Pt Se Se Pt Pt Pt Se Se Pt Pt Se Se Pt Pt Pt Se Se Pt Pt Se Se Pt Pt Pt Se Se Pt Fe Fe N Fe Fe Fe Fe N Fe Fe Fe Fe N Fe Fe Fe Fe N Fe Fe Fe Fe N Fe Fe Fe Fe N Fe Fe Fe Fe N Fe Fe Fe Fe N Fe Fe Fe Fe N Fe Fe Fe Fe N Fe Fe Fe Fe N Fe Fe Fe Fe N Fe Fe Fe Fe N Fe Fe Fe Fe N Fe Fe Fe Fe N Fe Fe", "substrate_atoms": 54, "positions_from_the_learned_potential_A": [[-3.87, 4.37, 6.7], [-2.48, 6.33, 6.7], [-0.64, 2.39, 6.8], [-0.83, 5.49, 8.38], [-2.27, 3.25, 8.42], [-3.86, 1.09, 8.35], [-4.02, 4.18, 9.93], [-2.17, 0.22, 9.93], [-0.75, 2.18, 10.26], [-3.07, 5.49, 11.94], [-4.46, 0.87, 12.25], [-1.69, 3.5, 12.32], [-1.54, 6.58, 13.82], [-4.64, 4.4, 13.84], [-3.1, 2.21, 13.86], [-2.94, 5.29, 15.36], [-0.18, 1.32, 15.42], [-1.56, 3.31, 15.73], [-3.9, 6.57, 17.37], [-2.43, 1.89, 17.74], [-0.6, 4.59, 17.77], [-0.72, 1.05, 19.33], [-2.33, 5.49, 19.21], [-3.8, 3.25, 19.27], [-3.91, 6.43, 20.98], [-2.2, 2.37, 21.14], [-0.73, 4.41, 21.01], [-8.51, 4.37, 6.7], [-7.11, 6.33, 6.7], [-5.28, 2.39, 6.8], [-5.47, 5.49, 8.38], [-6.91, 3.25, 8.42], [-8.5, 1.09, 8.35], [-8.66, 4.18, 9.93], [-6.81, 0.22, 9.93], [-5.39, 2.18, 10.26], [-7.71, 5.49, 11.94], [-9.1, 0.87, 12.25], [-6.33, 3.5, 12.32], [-6.18, 6.58, 13.82], [0.0, 4.4, 13.84], [-7.73, 2.21, 13.86], [-7.58, 5.29, 15.36], [-4.81, 1.32, 15.42], [-6.2, 3.31, 15.73], [-8.52, 6.57, 17.36], [-7.07, 1.89, 17.72], [-5.25, 4.59, 17.81], [-5.37, 1.06, 19.32], [-6.98, 5.51, 19.27], [-8.45, 3.25, 19.22], [-8.55, 6.48, 21.07], [-6.83, 2.42, 21.06], [-5.36, 4.42, 21.04], [-8.46, 0.02, 34.26], [-0.73, 4.42, 34.26], [-2.28, 5.52, 34.26], [-9.23, 2.22, 32.92], [-1.51, 0.02, 32.92], [-0.73, 4.42, 31.59], [-8.46, 0.02, 31.59], [-0.73, 1.12, 31.59], [-1.51, 0.02, 30.25], [-9.23, 2.22, 30.25], [-8.46, 0.02, 28.92], [-0.73, 4.42, 28.92], [-2.28, 5.52, 28.92], [-9.23, 2.22, 27.58], [-1.51, 0.02, 27.58], [-0.73, 4.42, 26.24], [-8.46, 0.02, 26.24], [-0.73, 1.12, 26.24], [-1.51, 0.02, 24.91], [-9.23, 2.22, 24.91], [-8.46, 0.02, 23.57], [-0.73, 4.42, 23.57], [-2.28, 5.52, 23.57], [-9.23, 2.22, 22.24], [-1.51, 0.02, 22.24], [-2.28, 2.22, 34.26], [-3.82, 0.02, 34.26], [-5.37, 1.12, 34.26], [-3.05, 4.42, 32.92], [-4.6, 2.22, 32.92], [-3.82, 0.02, 31.59], [-2.28, 2.22, 31.59], [-3.82, 3.32, 31.59], [-4.6, 2.22, 30.25], [-3.05, 4.42, 30.25], [-2.28, 2.22, 28.92], [-3.82, 0.02, 28.92], [-5.37, 1.12, 28.92], [-3.05, 4.42, 27.58], [-4.6, 2.22, 27.58], [-3.82, 0.02, 26.24], [-2.28, 2.22, 26.24], [-3.82, 3.32, 26.24], [-4.6, 2.22, 24.91], [-3.05, 4.42, 24.91], [-2.28, 2.22, 23.57], [-3.82, 0.02, 23.57], [-5.37, 1.12, 23.57], [-3.05, 4.42, 22.24], [-4.6, 2.22, 22.24], [-5.37, 4.42, 34.26], [-6.92, 2.22, 34.26], [-8.46, 3.32, 34.26], [-6.14, 0.02, 32.92], [-7.69, 4.42, 32.92], [-6.92, 2.22, 31.59], [-5.37, 4.42, 31.59], [-6.92, 5.52, 31.59], [-7.69, 4.42, 30.25], [-6.14, 0.02, 30.25], [-5.37, 4.42, 28.92], [-6.92, 2.22, 28.92], [-8.46, 3.32, 28.92], [-6.14, 0.02, 27.58], [-7.69, 4.42, 27.58], [-6.92, 2.22, 26.24], [-5.37, 4.42, 26.24], [-6.92, 5.52, 26.24], [-7.69, 4.42, 24.91], [-6.14, 0.02, 24.91], [-5.37, 4.42, 23.57], [-6.92, 2.22, 23.57], [-8.46, 3.32, 23.57], [-6.14, 0.02, 22.24], [-7.69, 4.42, 22.24]], "relaxed_positions_A": [[-3.87, 4.37, 6.7], [-2.48, 6.33, 6.7], [-0.64, 2.39, 6.8], [-0.83, 5.49, 8.38], [-2.27, 3.25, 8.42], [-3.86, 1.09, 8.35], [-4.02, 4.18, 9.93], [-2.17, 0.22, 9.93], [-0.75, 2.18, 10.26], [-3.07, 5.49, 11.94], [-4.46, 0.87, 12.25], [-1.69, 3.5, 12.32], [-1.54, 6.58, 13.82], [-4.64, 4.4, 13.84], [-3.1, 2.21, 13.86], [-2.94, 5.29, 15.36], [-0.18, 1.32, 15.42], [-1.56, 3.31, 15.73], [-3.89, 6.58, 17.41], [-2.49, 1.95, 17.75], [-0.59, 4.58, 17.74], [-0.77, 1.06, 19.28], [-2.29, 5.46, 19.22], [-3.87, 3.29, 19.32], [-3.9, 6.35, 20.81], [-2.17, 2.47, 21.1], [-0.74, 4.44, 21.22], [-8.51, 4.37, 6.7], [-7.11, 6.33, 6.7], [-5.28, 2.39, 6.8], [-5.47, 5.49, 8.38], [-6.91, 3.25, 8.42], [-8.5, 1.09, 8.35], [-8.66, 4.18, 9.93], [-6.81, 0.22, 9.93], [-5.39, 2.18, 10.26], [-7.71, 5.49, 11.94], [-9.1, 0.87, 12.25], [-6.33, 3.5, 12.32], [-6.18, 6.58, 13.82], [0.0, 4.4, 13.84], [-7.73, 2.21, 13.86], [-7.58, 5.29, 15.36], [-4.81, 1.32, 15.42], [-6.2, 3.31, 15.73], [-8.51, 6.59, 17.4], [-7.12, 1.96, 17.75], [-5.25, 4.58, 17.78], [-5.41, 1.07, 19.31], [-6.94, 5.49, 19.25], [-8.5, 3.31, 19.31], [-8.6, 6.38, 20.88], [-6.84, 2.52, 21.01], [-5.37, 4.46, 21.22], [-8.52, -0.0, 34.48], [-0.8, 4.4, 34.48], [-2.34, 5.5, 34.48], [-9.3, 2.2, 33.14], [-1.57, -0.0, 33.14], [-0.8, 4.4, 31.81], [-8.52, -0.0, 31.81], [-0.8, 1.1, 31.81], [-1.57, -0.0, 30.47], [-9.3, 2.2, 30.47], [-8.52, -0.0, 29.14], [-0.8, 4.4, 29.14], [-2.34, 5.5, 29.14], [-9.3, 2.2, 27.8], [-1.57, -0.0, 27.8], [-0.8, 4.4, 26.49], [-8.51, -0.0, 26.5], [-0.79, 1.11, 26.49], [-1.57, 0.04, 25.15], [-9.28, 2.19, 25.14], [-8.57, 0.03, 23.91], [-0.75, 4.45, 23.89], [-2.3, 5.58, 23.8], [-9.02, 1.9, 22.42], [-1.8, 0.33, 22.42], [-2.34, 2.2, 34.48], [-3.89, -0.0, 34.48], [-5.43, 1.1, 34.48], [-3.11, 4.4, 33.14], [-4.66, 2.2, 33.14], [-3.89, -0.0, 31.81], [-2.34, 2.2, 31.81], [-3.89, 3.3, 31.81], [-4.66, 2.2, 30.47], [-3.11, 4.4, 30.47], [-2.34, 2.2, 29.14], [-3.89, -0.0, 29.14], [-5.43, 1.1, 29.14], [-3.11, 4.4, 27.8], [-4.66, 2.2, 27.8], [-3.92, 0.02, 26.47], [-2.35, 2.2, 26.49], [-3.9, 3.29, 26.46], [-4.65, 2.18, 25.07], [-3.08, 4.45, 25.19], [-2.24, 2.23, 23.91], [-3.93, -0.04, 23.9], [-5.43, 1.07, 23.63], [-3.13, 4.3, 22.7], [-4.23, 2.17, 22.46], [-5.43, 4.4, 34.48], [-6.98, 2.2, 34.48], [-8.52, 3.3, 34.48], [-6.21, -0.0, 33.14], [-7.75, 4.4, 33.14], [-6.98, 2.2, 31.81], [-5.43, 4.4, 31.81], [-6.98, 5.5, 31.81], [-7.75, 4.4, 30.47], [-6.21, -0.0, 30.47], [-5.43, 4.4, 29.14], [-6.98, 2.2, 29.14], [-8.52, 3.3, 29.14], [-6.21, -0.0, 27.8], [-7.75, 4.4, 27.8], [-6.96, 2.17, 26.47], [-5.44, 4.39, 26.49], [-6.96, 5.51, 26.46], [-7.76, 4.35, 25.19], [-6.23, -0.01, 25.04], [-5.38, 4.41, 23.89], [-6.89, 2.26, 23.87], [-8.53, 3.27, 23.8], [-6.64, 0.14, 22.34], [-7.61, 4.56, 22.72]], "largest_force_eV_per_A": 0.077}, "run_times": ["structure search with the learned potential PET-MAD and D3 (129 atoms): 259 s on 16 vCPUs (AMD EPYC).", "r²SCAN+rVV10 relaxation of a slab in our DFT code, 8 runs (54 to 129 atoms): 154 to 3,859 s each on 16 vCPUs (AMD EPYC, Intel Xeon).", "r²SCAN+rVV10 single point of a slab in our DFT code, 3 runs (129 atoms): 553 to 646 s each on 60 vCPUs (AMD EPYC, Intel Xeon).", "r²SCAN+rVV10 single point of a slab in our DFT code, 4 runs (54 to 75 atoms): 159 to 544 s each on 16 vCPUs (AMD EPYC, Intel Xeon)."]}